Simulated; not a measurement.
{"formula": "La6SbAs3S2", "space_group": "C2/m", "property": "Bader charges", "method": {"name": "r²SCAN+rVV10, with Bader's analysis of the density", "program": "our DFT code", "known_error": "In our tests on over 100 crystals, our DFT code's and VASP's mean charges of an element differed by 0.01 e in the median, and by about 0.3 e at most, in perchlorates, where our DFT code's match a calculation with all the electrons."}, "notes": ["Sites are numbered by element in the order of the structure's list, and are given only where an element's atoms differ by 0.05 e or more.", "A Bader charge is not an oxidation state: in a salt it's usually smaller, and in an alloy it also counts how the atoms share the space.", "Our own script averages the atoms' charges, and gives any maximum of the density on a bond between two like atoms of a non-metal or metalloid to those atoms.", "Electrons between the atoms, as in an electride, count as an atom's unless the density has a maximum there.", "The values leave out spin–orbit coupling."], "values": {"mean_charges_e": {"La": 1.63, "Sb": -1.6, "As": -1.75, "S": -1.48}, "charges_of_unlike_sites_e": {"La1": 1.68, "La2": 1.64, "La3": 1.59}, "mean_basin_volumes_Å3": {"La": 23.2, "Sb": 40.7, "As": 35.0, "S": 31.3}}, "structure": {"cell": {"a": 18.923, "b": 4.343, "c": 8.696, "beta": 103.38}, "sites": [["La", "4i", 0.1667, 0, 0.5832], ["La", "4i", 0.1712, 0, 0.0855], ["La", "4i", 0.4986, 0, 0.7379], ["Sb", "2a", 0, 0, 0], ["As", "2c", 0, 0, 0.5], ["As", "4i", 0.3341, 0, 0.1698], ["S", "4i", 0.3305, 0, 0.6627]], "relaxed_in": "r²SCAN+rVV10", "starting_structure": "a calculated one from the Alexandria database"}, "ground_state": {"method": "r²SCAN+rVV10", "program": "our DFT code", "energy_above_hull_meV_per_atom": 28, "magnetic_order": "none"}, "run_times": {"this_property": ["Our DFT code, r²SCAN+rVV10 single point with Bader charges (12 atoms, 288 k-points): 31 s on 16 vCPUs (AMD EPYC)."]}}